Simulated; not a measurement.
{"title": "A matched pair for the selective deposition of Ru: Ru(EtCp)₂, with aniline as the inhibitor, on Ir(111) and on SiOCH", "precursor": "Ru(EtCp)₂ [bis(ethylcyclopentadienyl)ruthenium]", "inhibitor": "aniline", "series": ["Selective deposition: Ru(EtCp)₂ [bis(ethylcyclopentadienyl)ruthenium], after aniline, on two surfaces. The first is each member in turn, and the second is methylated amorphous SiO₂ (a model of SiOCH), with 2.8 Si–CH₃ and 1.4 OH per nm²"], "method": "Plane-wave PAW DFT, on periodic slabs. Learned potentials quenched any glass and proposed the poses and paths, and r²SCAN+rVV10 refined the lowest, so it gives the structures, bond lengths and charges. The other functionals' energies are single points on those structures, with hybrids only where the slab has a gap. A lower pose or path may exist, and only a few sorts of first reaction were searched. On a layer those were up to three sorts at what is left of the surface, and one attack on the inhibitor.", "known_errors": "Such calculations failed our test of whether they predict a measured selectivity. A kinetic rule, which we fixed beforehand, turned their energies into a call of growth on one surface, on the other, or with no selectivity. It was right for 22 of 50 published cases (44%), where always saying “no selectivity” is right for 25. Of the 25 selective cases it got 6 and had 3 backwards, and it called 9 of the other 25 selective. Where all the functionals agreed it was right for 19 of 38. On 24 further cases it got 11, as does that same guess. This tests the slabs, the energies and that rule together, and says nothing of any one energy's accuracy. The simpler comparisons of rates that are given here weren't tested themselves, and neither they nor the methods' agreement should be read as a forecast of whether or where a film grows. Each surface is one small, ideal patch, which is taken to stay as it is. A rate is that of the most reactive site that was found, however scarce, so a face with few such sites can seem as reactive as one with many. Steps, grain boundaries, dirt, later reactions, the precursor's decomposition in the gas and the growth of nuclei are left out, so a ratio of first steps' rates isn't a film's selectivity. This method's transition states missed our check against measurements: r²SCAN+rVV10 put 18 of 19, mostly of small molecules on silicon and metals, lower against the gas than experiments do, and was off by 0.38 eV on average (76% of their mean size, or 3.7 decades in a rate at 250 °C), and rev-vdW-DF2 by 0.30 eV (59%). A second check judged r²SCAN+rVV10's mean errors by pass marks that we fixed beforehand. Its measurements are mostly of small molecules, and its desorptions mostly of weakly bound ones, near 200 K. The 55 free-energy barriers to desorption from metals were 22% off, mostly too high, which passes, but is no better than guessing one value for all (rev-vdW-DF2 was 30% off, mostly too low, and misses). Without Au and Ag r²SCAN+rVV10's error is 32%, which would miss. The 31 on bare oxides and graphite were 18% off, which passes (rev-vdW-DF2 was 29% off, and misses). The 20 prefactors of desorption were 1.5 decades off, mostly too high, which only just passes, but is no better than guessing one value for all. The 16 free-energy barriers to a first reaction on metals were 26% off, mostly too low, which misses (rev-vdW-DF2 was 26% off, mostly too low, and misses). The 14 free-energy barriers to a layer's decomposition on metals were 51% off, mostly too high, which misses, and is no better than guessing one value for all (rev-vdW-DF2 was 50% off, and misses). The worst was four times too high, in a perfect layer that left its fragments no free site, and 3 more layers gave no value. The 10 chances that a precursor reacts at a collision were 4.2 decades off, too high in 8, which misses, and is no better than guessing one value for all (rev-vdW-DF2 was 4.0 decades off, too high in 8, and misses). About half of those references are our estimates from the dose that saturates a face, whereas the calculation is for its best site. The 12 chances that H₂ or CH₄ reacts at a collision with a metal were 1.6 decades off, too high in 12, which passes (rev-vdW-DF2 was 1.0 decades off, too high in 10, and passes). The 43 full layers' densities were 27% off, which misses. On metals the outcome was right for 42 of 43 molecules that react on heating, and 18 of 27 that leave whole, which misses. Another 5 of its slowest cases hadn't ended. No rate was checked for a precursor of Mo, Ru or Hf, on a native oxide, or for any precursor on a layer. The SiOCH slab may not be in its lowest form. ", "definitions": "Energies are electronic ones, in eV, with no zero-point term. A binding energy, a top and a reaction energy count from the surface and the molecule apart, and are negative where they lie lower. A reaction's top is its highest saddle, or what stands in for one, and its products may lie higher still. Its barrier is that top above the whole molecule's bound state, as it's given. No barrier was searched between that state and the gas or a path's start, so the desorption barrier is taken as the binding's size. A reaction's values are those of the site where its path was followed, and its product may lie lower at another. A table of the fastest reaction's rates takes each method's own fastest at each temperature. But on a layer each reaction's way in from the gas was followed too, and gives the top where it's the harder step. A star marks what is bound to the surface, and ·H a molecule or ligand that has taken up a hydrogen.", "rates": {"about": "Rates are by transition-state theory, from each named method's energies on r²SCAN+rVV10's structures, with a value for each temperature. The spread is the range of the methods' logarithms. rev-vdW-DF2 and optB88-vdW are close kin, so their agreement shows little. Gases are ideal, with their translation, rigid rotation, symmetry number and spin. Calculated vibrations are r²SCAN+rVV10's harmonic ones, of the whole molecule and of the surface's light atoms that it engages. A small imaginary one counts as real, and any under 50 cm⁻¹ is raised to that. Estimated vibrations come from a rule of ours, which turns a gas's rigid motions into soft vibrations and is fitted to calculated ones, so their prefactors are only typical ones. On 919 calculated states, most of them outside that fit, it misses the free energy's thermal part by 12% on average (about 13-fold in a rate at 280 °C), and by far more with bulky ligands, so it's shifted to match a like calculated state where there is one. For a bulky precursor that is bonded or reacting on an insulator's layer, that shift instead comes from fits of ours to how tightly its structure is held, made on about 4,000 calculated states. With each face left out in turn, they miss those states' thermal part by 5% on average (about threefold in a rate at 250 °C). They're less sure in the most crowded states, and at a top that is no saddle. On a conductor's layer the same fits are used, and are less sure, since they were made on insulators. They're corrected there by half of their mean miss on the clean face, for that precursor or else for others. Every site is taken to cover 0.2 nm², to match the calculated one, to ignore its neighbours and to trap each molecule that strikes it while it's empty. Desorption follows from that by detailed balance. “At once” marks a constant over kT/h, about 10¹³ s⁻¹, where this theory fails and no spread is given. A reaction's rate is how fast an unreacted site is converted for good, if that were its only reaction. A product can fall back until its by-product leaves, or until a further step uses it up, which is assumed to take a second. Only the time that a site spends unreacted is counted, so a rate can exceed that step's. An H atom that splits off an arriving molecule on a metal is assumed not to return. The rate includes the wait for a molecule, so it can't exceed the collisions, and methods that all reach that limit may still differ on the barrier. Tunnelling, other conformers and a weakly bound molecule's free gliding are left out, so the spread isn't the whole error. These are single steps on an ideal face, and not rates of growth.", "celsius": [150, 250, 350], "pressures_Pa": {"precursor": 10, "inhibitor": 100}}, "surfaces": {"Ir(111)": {"is": "bare Ir(111)", "work_function_eV": {"r²SCAN+rVV10": 5.63}}, "SiOCH": {"is": "methylated amorphous SiO₂ (a model of SiOCH), with 2.8 Si–CH₃ and 1.4 OH per nm²", "note": "This is one patch of 1.5 nm² of one glass, whose sites differ from each other and from other patches'. It has strained small rings, and hollows about 5 Å deep. Its methyls are all on top, where a real low-k film also has them inside, and often pores.", "slab's_band_edges_from_the_vacuum_eV": {"r²SCAN+rVV10": {"highest_filled": -7.73, "lowest_empty": -1.43}, "HSE06-D3(BJ)": {"highest_filled": -8.57, "lowest_empty": -1.24}}}}, "precursor_on_the_clean_surfaces": {"Ir(111)": {"cell": "1.02 nm², 64 atoms before the gas, 3×3 k-points and 570 eV", "doubts": ["Some of these results are doubtful; see the notes after them."], "whole_molecule": {"shortest_distances_Å": {"its Ru to the face's Ir": 2.49, "its C to the face's Ir": 2.1}, "its_most_stretched_bond": "Ru–C, by 109%", "bader_charge_of_the_bound_molecule_e": 0.14, "binding_energy_eV": {"r²SCAN+rVV10": -2.97, "rev-vdW-DF2": -2.46, "optB88-vdW": -2.47, "spread": "0.51 eV (17%)"}, "vibrations": "calculated", "desorption": {"log10_prefactor_per_second_at_250_C": 19.4, "log10_rate_constant_per_second": {"r²SCAN+rVV10": [-16.2, -9.4, -4.8], "rev-vdW-DF2": [-10.1, -4.4, -0.6], "optB88-vdW": [-10.2, -4.5, -0.7], "spread": [6.1, 5.0, 4.2]}}}, "fastest_reaction_by_r²SCAN+rVV10_at_250_C": {"equation": "Ru(EtCp)₂ → C₁₄H₁₇Ru* + H*, by C–H scission", "doubts": ["Some of these results are doubtful; see the notes after them."], "sort": "scission of one of its C–H bonds", "lengths_at_its_top_Å": {"C–H, parting": 1.46}, "bader_charge_of_the_gas's_atoms_at_its_end_e": -0.08, "reaction_energy_eV": {"r²SCAN+rVV10": -2.85, "rev-vdW-DF2": -2.24, "optB88-vdW": -2.22, "spread": "0.63 eV (22%)"}, "vibrations": "calculated and estimated", "log10_prefactor_per_second_at_250_C": 13.3, "notes_on_the_results": {"doubts": ["By r²SCAN+rVV10 at 250 °C its H could return within a second, so its rate holds only if that H is carried off.", "On its path the molecule comes near its periodic image, so the values include that contact.", "Its reaction energy is that of a lower form of the product, to which no way was calculated."]}}, "other_reactions": [{"equation": "Ru(EtCp)₂ → Ru(EtCp)* + EtCp*", "doubts": ["Some of these results are doubtful; see the notes after them."], "r²SCAN+rVV10": {"reaction_energy_eV": -3.47}, "notes_on_the_results": {"doubts": ["One of its bonds parts where no saddle was located, so its saddle is that of another stage.", "On its path the molecule comes near its periodic image, so the values include that contact.", "Its reaction energy is that of a lower form of the product, to which no way was calculated."]}}], "notes_on_the_results": {"doubts": ["The bound molecule comes within 2.5 Å of its periodic image, so its energy includes that contact.", "The bound molecule has a bond far longer than in the gas (Ru–C, by 109%), so it's only loosely called whole. Its binding, and the barriers that count from it, are those of a molecule that has already opened or partly come apart."]}}, "SiOCH": {"cell": "1.45 nm², 109 atoms before the gas, 1×1 k-points and 540 eV", "whole_molecule": {"shortest_distances_Å": {"its C to the face's H": 2.1}, "bader_charge_of_the_bound_molecule_e": 0.03, "binding_energy_eV": {"r²SCAN+rVV10": -0.84, "rev-vdW-DF2": -0.77, "optB88-vdW": -1.1, "HSE06-D3(BJ)": -0.97, "ωB97M-V": -0.9, "spread": "0.33 eV (39%)"}, "vibrations": "calculated", "desorption": {"log10_prefactor_per_second_at_250_C": 17.3, "log10_rate_constant_per_second": {"r²SCAN+rVV10": [8.6, 10.3, 11.4], "rev-vdW-DF2": [9.3, 10.9, 11.9], "optB88-vdW": [5.5, 7.8, 9.3], "HSE06-D3(BJ)": [7.0, 9.0, 10.3], "ωB97M-V": [7.8, 9.6, 10.8], "spread": [3.8, 3.1, 2.6]}}}, "fastest_reaction_by_r²SCAN+rVV10_at_250_C": {"equation": "O–H* + Ru(EtCp)₂ → O–Ru(EtCp)* + EtCpH", "doubts": ["Some of these results are doubtful; see the notes after them."], "sort": "exchange of its EtCp with the face's O–H", "lengths_at_its_top_Å": {"O–H, parting": 1.24, "H–C, forming": 1.35, "Ru–O, forming": 2.17}, "reaction_energy_with_the_by_product_in_the_gas_eV": {"r²SCAN+rVV10": 1.98, "rev-vdW-DF2": 1.89, "optB88-vdW": 1.57, "HSE06-D3(BJ)": 1.96, "ωB97M-V": 2.02, "spread": "0.45 eV (23%)"}, "desorption_barrier_of_the_by_product_eV": {"r²SCAN+rVV10": 1.73, "rev-vdW-DF2": 1.62, "optB88-vdW": 1.71, "HSE06-D3(BJ)": 1.57, "ωB97M-V": 1.57, "spread": "0.16 eV (9%)"}, "vibrations": "calculated", "log10_prefactor_per_second_at_250_C": 12.2, "notes_on_the_results": {"doubts": ["A stretch of its way has no located saddle, and a higher one may lie there."]}}}}, "inhibitor_on_the_clean_surfaces": {"Ir(111)": {"cell": "1.02 nm², 64 atoms before the gas, 3×3 k-points and 570 eV", "whole_molecule": {"shortest_distances_Å": {"its C to the face's Ir": 2.15, "its N to the face's Ir": 2.2}, "its_most_stretched_bond": "C–C, by 7%", "bader_charge_of_the_bound_molecule_e": -0.09, "binding_energy_eV": {"r²SCAN+rVV10": -2.91, "rev-vdW-DF2": -2.41, "optB88-vdW": -2.13, "spread": "0.78 eV (27%)"}, "vibrations": "calculated", "desorption": {"log10_prefactor_per_second_at_250_C": 20.6, "log10_rate_constant_per_second": {"r²SCAN+rVV10": [-13.8, -7.2, -2.8], "rev-vdW-DF2": [-7.8, -2.3, 1.3], "optB88-vdW": [-4.5, 0.3, 3.6], "spread": [9.3, 7.5, 6.4]}}}, "fastest_reaction_by_r²SCAN+rVV10_at_250_C": {"equation": "aniline → NHPh* + H*, by N–H scission", "doubts": ["Some of these results are doubtful; see the notes after them."], "sort": "scission of its N–H bond", "lengths_at_its_top_Å": {"N–H, parting": 1.53}, "bader_charge_of_the_gas's_atoms_at_its_end_e": -0.44, "vibrations": "calculated", "log10_prefactor_per_second_at_250_C": 13.2, "notes_on_the_results": {"doubts": ["By r²SCAN+rVV10 at 250 °C its H could return within a second, so its rate holds only if that H is carried off."]}}, "other_reactions": [{"equation": "aniline → C₆H₆N* + H*, by C–H scission", "doubts": ["Some of these results are doubtful; see the notes after them."], "notes_on_the_results": {"doubts": ["Its reaction energy is that of a lower form of the product, to which no way was calculated."]}}]}, "SiOCH": {"cell": "1.45 nm², 109 atoms before the gas, 1×1 k-points and 540 eV", "whole_molecule": {"shortest_distances_Å": {"its N to the face's H": 1.87, "its H to the face's O": 2.24}, "bader_charge_of_the_bound_molecule_e": 0.06, "binding_energy_eV": {"r²SCAN+rVV10": -0.93, "rev-vdW-DF2": -0.91, "optB88-vdW": -1.13, "HSE06-D3(BJ)": -1.05, "ωB97M-V": -0.98, "spread": "0.22 eV (24%)"}, "vibrations": "calculated", "desorption": {"log10_prefactor_per_second_at_250_C": 17.6, "log10_rate_constant_per_second": {"r²SCAN+rVV10": [7.8, 9.7, 10.9], "rev-vdW-DF2": [8.1, 9.9, 11.1], "optB88-vdW": [5.4, 7.8, 9.3], "HSE06-D3(BJ)": [6.3, 8.5, 9.9], "ωB97M-V": [7.2, 9.2, 10.5], "spread": [2.7, 2.1, 1.8]}}}, "fastest_reaction_by_r²SCAN+rVV10_at_250_C": {"equation": "aniline → NHPh* + H*, by N–H scission, opening one of the face's Si–O bonds", "doubts": ["Some of these results are doubtful; see the notes after them."], "sort": "scission of its N–H bond", "lengths_at_its_top_Å": {"N–H, parting": 1.48, "O–Si, parting": 1.95, "H–O, forming": 1.08, "N–Si, forming": 1.84}, "bader_charge_of_the_gas's_atoms_at_its_end_e": -0.11, "vibrations": "calculated", "log10_prefactor_per_second_at_250_C": 12.2, "notes_on_the_results": {"doubts": ["By r²SCAN+rVV10 at 250 °C its product mostly falls back, so its rate rests on the assumed further step, and would be higher if that is quicker."]}}, "other_reactions": [{"equation": "OH* + aniline → NHPh* + H₂O", "r²SCAN+rVV10": {"reaction_energy_with_the_by_product_in_the_gas_eV": 0.24}}]}}, "inhibitor_layers": {"Ir(111)": {"form": "a layer of whole aniline molecules (aniline → aniline*)", "doubts": ["Some of these results are doubtful; see the notes after them."], "molecules_in_the_cell": 2, "molecules_per_nm2": 1.3, "height_Å": 2.8, "bonds_to_the_face": {"N–Ir": {"for_each_molecule": 1.0, "mean_Å": 2.21}, "C–Ir": {"for_each_molecule": 6.0, "mean_Å": 2.17}}, "share_of_the_face_hidden_from_above": 0.5, "widest_opening_from_above_Å": 5.9, "widest_opening_with_one_missing_Å": 8.2, "energy_of_adding_the_first_eV": {"r²SCAN+rVV10": -2.99, "rev-vdW-DF2": -2.49, "optB88-vdW": -2.2, "spread": "0.79 eV (26%)"}, "notes_on_the_results": {"doubts": ["The layer that we call full hides 50% of the face, not counting the face's own groups, and has an opening 5.9 Å wide. One more molecule can be added, and only our criterion on its energy stops the layer there."]}}, "SiOCH": {"form": "a layer of C₆H₆N and H from aniline, held by N–Si bonds, in which each molecule has opened one of the face's own bonds (aniline → C₆H₆N* + H*)", "doubts": ["Some of these results are doubtful; see the notes after them."], "height_Å": 5.3, "bonds_to_the_face": {"N–Si": {"for_each_molecule": 1.0, "mean_Å": 1.73}}, "hydrogen_bonds": {"the face's O–H to its N": {"for_each_molecule": 0.2, "mean_Å": 1.81}}, "share_of_the_face_hidden_from_above": 0.88, "widest_opening_from_above_Å": 2.2, "widest_opening_with_one_missing_Å": 3.1, "face's_protons_left_in_the_cell": {"O–H": 8}, "energy_of_adding_the_first_eV": {"r²SCAN+rVV10": -0.95, "rev-vdW-DF2": -0.88, "optB88-vdW": -1.04, "HSE06-D3(BJ)": -1.04, "ωB97M-V": -0.98, "spread": "0.16 eV (17%)"}, "notes_on_the_results": {"doubts": ["By r²SCAN+rVV10 this form wouldn't be taken up in 100 s at 100 Pa and then stay for a second, between 100 and 300 °C, so the layer may not form.", "Its first molecule's energy is -0.95 eV in r²SCAN+rVV10, where the separate calculation of its reactions on the clean face gave -0.54, at another site or in another pose or cell.", "The layer with a hole lies 0.5 eV above the best packing of as many molecules, and one of its face's atoms is 3.3 Å from its place on the clean face. So the hole may be more reactive than a site that was never filled."]}}}, "precursor_on_a_full_layer": {"Ir(111)": {"note": "These take the layer as given, though r²SCAN+rVV10 doesn't show it to stay at 350 °C.", "cell": "1.59 nm², with 128 atoms in the slab and its layer, 2×2 k-points and a cutoff of 570 eV", "not_searched": ["No further reaction was searched, since in the learned potential the precursor reacts freely with the face itself."], "whole_molecule": {"shortest_distances_Å": {"its H to the face's Ir": 2.37}, "height_of_its_Ru_above_the_undisturbed_layer's_highest_heavy_atom_Å": 2.3, "bader_charge_of_the_bound_molecule_e": -0.06, "binding_energy_eV": {"r²SCAN+rVV10": -1.38, "rev-vdW-DF2": -1.12, "optB88-vdW": -1.38, "spread": "0.26 eV (19%)"}, "vibrations": "estimated", "desorption": {"log10_prefactor_per_second_at_250_C": 18.2, "log10_rate_constant_per_second": {"r²SCAN+rVV10": [3.2, 6.1, 8.0], "rev-vdW-DF2": [6.2, 8.5, 10.1], "optB88-vdW": [3.1, 6.0, 7.9], "spread": [3.1, 2.5, 2.2]}}}}, "SiOCH": "It wasn't calculated, since this layer isn't shown to stay at any of these temperatures, by any of the methods."}, "precursor_on_a_layer_with_one_molecule_missing": {"SiOCH": "It wasn't calculated, since this layer isn't shown to stay at any of these temperatures, by any of the methods."}, "comparison": {"about": "These are calculated steps on ideal slabs, and no forecast of whether or where a film grows, even where the methods agree. A rule that we built on such steps called 22 of 50 published cases of selective deposition rightly (44%), where always saying “no selectivity” gets 25. What follows comes from the same states as the rates above. The precursor's uptake is how often an empty site gains it for at least a second. Where the bound molecule stays that long, every collision is assumed to count, less any that a calculated saddle before that state turns back. Otherwise it's the collisions times the chance of its likeliest reaction that leaves its central atom there. It has a range where a product can fall back or carry that atom off, or where the whole molecule, if it ignored its neighbours, would fill most sites but leaves within a second, as the further step that uses that state up takes a second or no time. Where r²SCAN+rVV10 has a by-product leave within that second, its calculated exit is the further step, and gives no range. By our own criterion the inhibitor stays where a lone molecule takes the layer's form within 100 s at 100 Pa, and then can't return to the gas within a second. A form that loses an H to a metal, or an acidic one to a bare metallic nitride's N or a metal's adsorbed O (whose hop to the metal is assumed), stays instead unless it's over 0.2 eV uphill in free energy, with that H adsorbed or gone as H₂ at 0.1 Pa, and always where we lack the H's energy. The layer is then taken to be complete, unless heat removes one of its molecules, or takes one over the top of a scission on a metal (other than a β hydrogen's), within a second, which may only thin it, and the precursor then has no rate. Nor has it where a form that wouldn't last crosses such a top, or loses one of two fragments other than H, sooner than it returns to the gas. Otherwise, where no form stays the surface is taken to be clean, though a few molecules may still break there, and where only another form does, whose layer wasn't calculated, the precursor has no rate. A layer is full by our own cut-off on what a further molecule gains, and a missing molecule's site is as it was before the inhibitor came. Further bonds, cross-links and reactions of a molecule's leftover ligands are left out, and only a few sorts of loss were searched. A form that has given off a by-product is assumed not to return, though on a hydroxylated oxide it might, by taking a neighbouring OH's proton.", "the_inhibitor's_fate": {"Ir(111)": {"r²SCAN+rVV10": ["stays", "stays", "is thinned by heat"], "rev-vdW-DF2": ["stays", "is thinned by heat", "stays in another form"], "optB88-vdW": ["is thinned by heat", "stays in another form", "stays in another form"]}, "SiOCH": {"r²SCAN+rVV10": ["doesn't stay by the paths that were found", "doesn't stay by the paths that were found", "doesn't stay"], "rev-vdW-DF2": ["doesn't stay by the paths that were found", "doesn't stay by the paths that were found", "doesn't stay"], "optB88-vdW": ["doesn't stay by the paths that were found", "doesn't stay by the paths that were found", "doesn't stay"], "HSE06-D3(BJ)": ["doesn't stay by the paths that were found", "doesn't stay by the paths that were found", "doesn't stay"], "ωB97M-V": ["doesn't stay by the paths that were found", "doesn't stay by the paths that were found", "doesn't stay"]}}, "log10_of_the_precursor's_uptake_on_Ir(111)_over_that_on_SiOCH": {"without the inhibitor": {"r²SCAN+rVV10": ["18.8 to 22.8", 18.6, 15.6], "rev-vdW-DF2": ["19.1 to 22.0", 17.8, 15.0], "optB88-vdW": ["14.4 to 18.1", 14.7, 12.4], "spread": [4.7, 3.9, 3.2]}}, "at_250_C": {"the inhibitor": "By r²SCAN+rVV10, on Ir(111) the inhibitor stays, and on SiOCH it doesn't stay by the paths that were found. On Ir(111) the full layer's last molecule desorbs in about 10^3 s. On Ir(111) the layer that we call full hides only 50% of the face, not counting any groups of the face's own. On Ir(111) no rate is given for the layer's loss by H₂. By rev-vdW-DF2, on Ir(111) it is thinned by heat. By optB88-vdW, on Ir(111) it stays in another form.", "without the inhibitor": "By r²SCAN+rVV10, on Ir(111) the precursor binds by 3.0 eV and stays, and is assumed to be taken up at every collision, which is an upper limit, as any barrier on its way in is left out. On Ir(111) its bound state already has a bond far longer than in the gas, and so is partly reacted. On SiOCH the precursor is taken up by reacting (O–H* + Ru(EtCp)₂ → O–Ru(EtCp)* + EtCpH), at under 10^-10 s⁻¹. On SiOCH part of that reaction's way has no calculated top, so the rate may be too high. Its calculated uptake is at least tenfold faster on Ir(111) by all 3 methods."}}, "run_times": {"about": "Measured hours of all the calculations that this pair draws on, most of which other records share. A card is a GPU.", "programs": ["dft", "dft", "PET-MAD-S 1.6.0", "dft-python", "simple-dftd3 1.7"], "r²SCAN+rVV10": {"core_hours": 1990.1, "card_hours": 0.04}, "rev-vdW-DF2": {"core_hours": 162.44}, "optB88-vdW": {"core_hours": 159.69}, "HSE06-D3(BJ)": {"core_hours": 0.24, "card_hours": 0.1}, "ωB97M-V": {"core_hours": 0.56, "card_hours": 0.22}, "searches, and other runs": {"core_hours": 436.5, "card_hours": 0.21}}}